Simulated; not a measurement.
{"formula": "Sb2Se3", "space_group": "Pnma", "property": "a dopant's or impurity's charge states, levels and formation energy", "of": {"defect": "N on Se's site", "site": ["Se", "4c", 0.3721, 0.25, 0.5542]}, "series": ["Guests on Se's site in Sb2Se3 (Pnma)", "N on Se's site in different crystals"], "results": {"r²SCAN+rVV10": {"method": {"name": "r²SCAN+rVV10 supercell at one k-point, searched from several starting structures in PBEsol, corrected for its size, and set against HSE06's band edges, with the energies of the states that are stable or nearly so from a larger supercell of 120 atoms at four k-points", "program": "VASP 6.6.1 for the supercells and the alignment of the band edges, and our DFT code for the host's permittivities, gap in HSE06 and competing phases, with our own scripts for the search, the relaxations and the size correction", "known_error": "As it's run here, 23 levels of single acceptors were 0.20 eV from measured ones on average, or 48% of their mean depth, and mostly too deep. It gave no value for 1 more, which may be the harder ones. The tests of the method as it's run here weren't blind: the calculation, and our rules for which values count, were refined after results on those cases had been seen, though nothing was fitted to them. With earlier builds and no larger supercell, a blind test missed our pass mark on 15 acceptors, whose depths were 0.20 eV from measured ones on average (75% of the mean depth), and mostly too large. Formation energies were checked only for 8 interstitial 3d metals in Si, and were 0.43 eV (16%) from measured ones on average, and mostly too low.", "formation_energies": "They are VASP's, all raised by 0.14 eV, which is our DFT code's difference from it on single points at a charge of −1, each with its own elements. That is because VASP's PAW files here are lighter."}, "values": {"host_band_gap_in_HSE06_eV": 1.41, "stable_charges": [4, 1, -1], "further_charges_may_be_stable": true, "transition_levels": [{"charges": "+4/+1", "above_valence_band_eV": 0.15, "below_conduction_band_eV": 1.26}, {"charges": "+1/-1", "above_valence_band_eV": 0.33, "below_conduction_band_eV": 1.09}], "formation_energy_with_fermi_level_at_valence_band_top_eV": {"+5": 2.36, "+4": 2.18, "+3": 2.39, "+2": 2.66, "+1": 2.62, "-1": 3.27}, "formation_energy_with_fermi_level_in_mid_gap_eV": 2.56, "growth_for_these_energies": {"favours_the_defect": "most", "chemical_potentials_from_elements_at_0_K_eV": {"N": -1.03, "Se": -0.48}, "in_equilibrium_with": ["N₂ gas at 1000 K and 1 bar", "elemental Sb"]}, "unpaired_electrons": {"+4": 1, "+1": 0, "-1": 0}}, "bader_charges": {"method": "Bader's partition of r²SCAN+rVV10's density in our DFT code, on VASP's structures and spins, in units of e. They are usually much smaller than formal charges.", "by_the_cell's_charge": {"+4": {"guest": -0.99, "atom_that_it_replaces": -0.68, "nearest_neighbours": [{"element": "Sb", "count": 1, "mean_charge": 1.42, "in_the_perfect_crystal": 1.01}, {"element": "Se", "count": 1, "mean_charge": 0.38, "in_the_perfect_crystal": -0.64}]}, "+1": {"guest": -1.51, "atom_that_it_replaces": -0.68, "nearest_neighbours": [{"element": "Sb", "count": 3, "mean_charge": 1.22, "in_the_perfect_crystal": 1.01}]}, "−1": {"guest": -1.51, "atom_that_it_replaces": -0.68, "nearest_neighbours": [{"element": "Sb", "count": 3, "mean_charge": 1.2, "in_the_perfect_crystal": 1.01}]}}}, "second_code": {"method": "Our DFT code repeated the stable states in r²SCAN+rVV10 as single points on VASP's structures and spins, with its own PAW files and its own energies of the elements. It then searched each for a lower electronic state, with the spin free and the atoms held. The structures, the band edges, any change in a larger supercell and any hydrogen-like estimate are taken from the first calculation, so those aren't checked.", "levels_above_valence_band": {"(+4/+1)": {"VASP_eV": 0.15, "dft_eV": 0.16, "difference_as_percent_of_the_gap": 0.8}, "(+1/−1)": {"VASP_eV": 0.33, "dft_eV": 0.34, "difference_as_percent_of_the_gap": 0.7}}, "formation_energy_from_the_elements_in_mid_gap": {"VASP_eV": 1.88, "dft_eV": 2.01, "difference_as_percent": 7.3}, "search_by_charge": {"+4": "It found no state more than 0.05 eV lower.", "+1": "It found no state more than 0.05 eV lower.", "−1": "It found no state more than 0.05 eV lower."}}}, "HSE06": {"method": {"name": "HSE06 supercell at one k-point, with the atoms relaxed from where r²SCAN+rVV10 left them after a search in PBEsol, and corrected for its size, with r²SCAN+rVV10's changes of energy in a larger supercell of 120 atoms at four k-points", "program": "Our DFT code, after the semilocal runs in VASP 6.6.1, with our own scripts for the search, the relaxations and the size correction", "known_error": "As it's run here, 22 levels of single acceptors were 0.12 eV from measured ones on average, or 29% of their mean depth. It gave no value for 2 more, which may be the harder ones. The tests of the method as it's run here weren't blind: the calculation, and our rules for which values count, were refined after results on those cases had been seen, though nothing was fitted to them."}, "values": {"host_band_gap_eV": 1.44, "stable_charges": [4, 2, 1, -1], "further_charges_may_be_stable": true, "transition_levels": [{"charges": "+4/+2", "above_valence_band_eV": 0.16, "below_conduction_band_eV": 1.28}, {"charges": "+2/+1", "above_valence_band_eV": 0.17, "below_conduction_band_eV": 1.27}, {"charges": "+1/-1", "above_valence_band_eV": 0.4, "below_conduction_band_eV": 1.04}]}}, "DD-RSH-CAM": {"method": {"name": "DD-RSH-CAM supercell at one k-point, with the atoms relaxed from where r²SCAN+rVV10 left them after a search in PBEsol, and corrected for its size, with r²SCAN+rVV10's changes of energy in a larger supercell of 120 atoms at four k-points", "program": "Our DFT code, after the semilocal runs in VASP 6.6.1, with our own scripts for the search, the relaxations and the size correction", "known_error": "As it's run here, 20 levels of single acceptors were 0.53 eV from measured ones on average, or 122% of their mean depth, and mostly too deep. We count that as a miss. It gave no value for 4 more, which may be the harder ones. The tests of the method as it's run here weren't blind: the calculation, and our rules for which values count, were refined after results on those cases had been seen, though nothing was fitted to them."}, "values": {"host_band_gap_eV": 1.37, "stable_charges": [4, 2, 1, -1], "further_charges_may_be_stable": true, "transition_levels": [{"charges": "+4/+2", "above_valence_band_eV": 0.14, "below_conduction_band_eV": 1.23}, {"charges": "+2/+1", "above_valence_band_eV": 0.19, "below_conduction_band_eV": 1.18}, {"charges": "+1/-1", "above_valence_band_eV": 0.37, "below_conduction_band_eV": 1.0}]}}}, "agreement": "The functionals r²SCAN+rVV10, HSE06 and DD-RSH-CAM agree that this defect can turn positive (a donor level) or negative (an acceptor level), but not on its charges: in r²SCAN+rVV10 it is stable at a charge of +4, +1 and −1; in HSE06 and DD-RSH-CAM at +4, +2, +1 and −1. A level counts here however deep it is, and needn't dope the crystal. Further charges may be stable in each. Of the levels that can be compared, (+1/−1) differs most: r²SCAN+rVV10, HSE06 and DD-RSH-CAM put it 23%, 28% and 27% of the way up their gaps, and differ by 5% of the gap. These results aren't independent: the hybrids start from r²SCAN+rVV10's structures and spins, or from each other's, and try no other charge, and r²SCAN+rVV10 takes HSE06's band edges.", "formation_energy_from_the_elements_in_mid_gap": {"about": "The guest comes from its element at 0 K, and any atom that it replaces returns to its own, so no compound limits their chemical potentials. The Fermi level is in the middle of HSE06's gap, and each method has its own lowest charge there. The elements have r²SCAN's structures and magnetic orders in each method, but for weak moments and moves worth under 0.05 eV, and any change that r²SCAN found in a larger supercell is added in each. Unless it's noted otherwise, the r²SCAN and rev-vdW-DF2 values are VASP's, shifted by our DFT code's difference from it on single points in r²SCAN. The HSE06 value comes from the same code and supercells as its levels, with no dispersion forces. The rev-vdW-DF2 value comes from single points in VASP on r²SCAN's structures and spins, at each charge within 0.5 eV of the lowest in r²SCAN. HSE06's and rev-vdW-DF2's formation energies haven't been checked against measurements.", "r²SCAN+rVV10": {"program": "VASP, shifted towards our DFT code", "charge": -1, "energy_eV": 2.01}, "HSE06": {"program": "our DFT code", "charge": -1, "energy_eV": 2.27, "by_charge_with_fermi_level_at_valence_band_top_eV": {"+4": 1.69, "+2": 2.02, "+1": 2.19, "−1": 2.99}}, "rev-vdW-DF2": {"program": "VASP, shifted towards our DFT code", "charge": -1, "energy_eV": 2.02}, "agreement": {"on_the_sign": "they agree", "spread_eV": 0.26, "spread_as_percent_of_the_mean_size": 12}}, "explaining_quantities": {"about": "These are for the first supercell, and the charges that came out stable, except those whose energy is only an estimate. Each functional relaxes from the last one's structure, and stops once it's predicted to gain under 8 meV more (16 in r²SCAN, after its first step), so distances may be a few hundredths of an Å off its own minimum, or still the last one's. One k-point can split bonds that should be equal, by as much as 6% for a soft centre in a narrow gap, and so a splitting of that size doesn't show a real distortion. A guest's move off its site may be false too. Orbitals are Kohn–Sham ones at the supercell's one k-point, which misses the band edges, and count from that functional's own valence-band top with no correction for the cell's charge, so they aren't transition levels. The nearest atoms needn't all be bonded.", "host_band_edges_on_r²SCAN+rVV10's_structure_with_the_mean_potentials_aligned": {"r²SCAN+rVV10": {"valence_band_top_eV": 0.0, "conduction_band_bottom_eV": 1.09}, "HSE06": {"valence_band_top_eV": -0.2, "conduction_band_bottom_eV": 1.21}}, "host_static_permittivity_in_r²SCAN_principal_values": [12.8, 101.4, 108.6], "r²SCAN+rVV10": {"moments_and_shares": "within VASP's atomic spheres", "nearest_atoms_of_the_replaced_atom_Å": {"Sb": [2.68, 2.69, 3.23]}, "by_charge": {"+4": {"nearest_atoms_Å": {"Se": [1.75, 3.49], "Sb": [2.11]}, "guest_off_its_site_Å": 1.88, "largest_move_of_a_host_atom_Å": 0.64, "the_cell's_moment_μB": 1, "moment_on_the_guest_μB": 0.38, "highest_filled_orbital": {"eV": -0.08, "percent_on_the_guest": 6}, "lowest_empty_orbital": {"eV": 0.59, "percent_on_the_guest": 16}}, "+1": {"nearest_atoms_Å": {"Sb": [2.06, 2.11, 2.13]}, "guest_off_its_site_Å": 1.07, "largest_move_of_a_host_atom_Å": 1.22, "the_cell's_moment_μB": 0, "highest_filled_orbital": {"eV": -0.09, "percent_on_the_guest": 0}, "lowest_empty_orbital": {"eV": 1.12, "percent_on_the_guest": 1}}, "-1": {"nearest_atoms_Å": {"Sb": [2.11, 2.12, 2.12]}, "guest_off_its_site_Å": 0.84, "largest_move_of_a_host_atom_Å": 0.95, "the_cell's_moment_μB": 0, "highest_filled_orbital": {"eV": -0.04, "percent_on_the_guest": 0}, "lowest_empty_orbital": {"eV": 1.34, "percent_on_the_guest": 3}}}}, "HSE06": {"moments_and_shares": "Hirshfeld's and Voronoi's, in our DFT code", "nearest_atoms_of_the_replaced_atom_Å": {"Sb": [2.66, 2.67, 3.27]}, "by_charge": {"+4": {"nearest_atoms_Å": {"Se": [1.72, 3.5], "Sb": [2.09]}, "guest_off_its_site_Å": 1.92, "largest_move_of_a_host_atom_Å": 0.69, "the_cell's_moment_μB": 1, "moment_on_the_guest_μB": 0.47, "highest_filled_orbital": {"eV": -0.09, "percent_on_the_guest": 3}, "lowest_empty_orbital": {"eV": 1.03, "percent_on_the_guest": 13}}, "+2": {"nearest_atoms_Å": {"Se": [1.82], "Sb": [2.15, 2.15]}, "guest_off_its_site_Å": 0.54, "largest_move_of_a_host_atom_Å": 2.28, "the_cell's_moment_μB": 1, "moment_on_the_guest_μB": 0.2, "highest_filled_orbital": {"eV": 0.23, "percent_on_the_guest": 9}, "lowest_empty_orbital": {"eV": 0.95, "percent_on_the_guest": 14}}, "+1": {"nearest_atoms_Å": {"Sb": [2.05, 2.09, 2.12]}, "guest_off_its_site_Å": 1.03, "largest_move_of_a_host_atom_Å": 1.23, "the_cell's_moment_μB": 0, "highest_filled_orbital": {"eV": -0.09, "percent_on_the_guest": 0}, "lowest_empty_orbital": {"eV": 1.6, "percent_on_the_guest": 2}}, "-1": {"nearest_atoms_Å": {"Sb": [2.1, 2.1, 2.11]}, "guest_off_its_site_Å": 0.83, "largest_move_of_a_host_atom_Å": 0.99, "the_cell's_moment_μB": 0, "highest_filled_orbital": {"eV": -0.04, "percent_on_the_guest": 0}, "lowest_empty_orbital": {"eV": 1.74, "percent_on_the_guest": 3}}}}, "DD-RSH-CAM": {"moments_and_shares": "Hirshfeld's and Voronoi's, in our DFT code", "nearest_atoms_of_the_replaced_atom_Å": {"Sb": [2.67, 2.67, 3.26]}, "by_charge": {"+4": {"nearest_atoms_Å": {"Se": [1.73, 3.49], "Sb": [2.11]}, "guest_off_its_site_Å": 1.9, "largest_move_of_a_host_atom_Å": 0.68, "the_cell's_moment_μB": 1, "moment_on_the_guest_μB": 0.57, "highest_filled_orbital": {"eV": -0.11, "percent_on_the_guest": 2}, "lowest_empty_orbital": {"eV": 0.93, "percent_on_the_guest": 12}}, "+2": {"nearest_atoms_Å": {"Se": [1.82], "Sb": [2.14, 2.15]}, "guest_off_its_site_Å": 0.55, "largest_move_of_a_host_atom_Å": 2.29, "the_cell's_moment_μB": 1, "moment_on_the_guest_μB": 0.23, "highest_filled_orbital": {"eV": 0.18, "percent_on_the_guest": 8}, "lowest_empty_orbital": {"eV": 0.91, "percent_on_the_guest": 15}}, "+1": {"nearest_atoms_Å": {"Sb": [2.04, 2.08, 2.11]}, "guest_off_its_site_Å": 1.03, "largest_move_of_a_host_atom_Å": 1.24, "the_cell's_moment_μB": 0, "highest_filled_orbital": {"eV": -0.09, "percent_on_the_guest": 0}, "lowest_empty_orbital": {"eV": 1.51, "percent_on_the_guest": 2}}, "-1": {"nearest_atoms_Å": {"Sb": [2.09, 2.1, 2.1]}, "guest_off_its_site_Å": 0.82, "largest_move_of_a_host_atom_Å": 1.0, "the_cell's_moment_μB": 0, "highest_filled_orbital": {"eV": -0.04, "percent_on_the_guest": 0}, "lowest_empty_orbital": {"eV": 1.67, "percent_on_the_guest": 3}}}}}, "structure": {"host": {"relaxed_in": "r²SCAN+rVV10", "relaxed_by": "our DFT code", "cell": {"a": 12.011, "b": 3.989, "c": 11.609}, "sites": [["Sb", "4c", 0.0304, 0.25, 0.171], ["Sb", "4c", 0.3552, 0.25, 0.9615], ["Se", "4c", 0.0531, 0.25, 0.6286], ["Se", "4c", 0.2104, 0.25, 0.3061], ["Se", "4c", 0.3721, 0.25, 0.5542]], "starting_structure": "a measured one from the Crystallography Open Database"}, "defect_in_r²SCAN+rVV10": {"supercell_vectors_Å": [[0.0, 0.0, -11.609], [0.0, -11.966, 0.0], [-12.011, 0.0, 0.0]], "the_16_nearest_atoms_from_the_guest_by_charge_Å": {"+4": [["Se", -1.41, -0.4, -0.96], ["Sb", 1.88, -0.17, -0.93], ["Se", 2.98, 1.75, 0.54], ["Sb", -2.82, 1.84, 0.94], ["Se", 0.9, 1.78, -3.0], ["Se", 2.94, -2.08, 0.57], ["Se", 0.89, -2.1, -2.91], ["Sb", -2.76, -2.4, 0.96], ["Sb", 1.17, 1.9, 3.52], ["Se", 0.0, 3.73, 1.91], ["Sb", 1.79, 3.79, -0.63], ["Se", -1.99, 3.68, -1.0], ["Sb", 1.2, -2.35, 3.53], ["Sb", 1.8, -4.14, -0.63], ["Se", 0.04, -4.2, 1.92], ["Se", -1.96, -4.22, -1.0]], "+1": [["Sb", 0.28, 0.24, -2.03], ["Sb", 0.39, 1.8, 1.03], ["Sb", 0.32, -1.8, 1.1], ["Se", 2.09, 2.12, -1.75], ["Se", 1.16, 0.02, 3.29], ["Se", 2.3, -1.5, -2.36], ["Se", -1.94, 1.91, 2.42], ["Se", -1.95, -1.92, 2.41], ["Se", -0.83, -3.86, -0.49], ["Se", -0.96, 3.91, -0.45], ["Se", -2.94, -0.07, -3.29], ["Sb", -3.71, 1.96, -1.48], ["Sb", -3.67, -2.07, -1.44], ["Sb", -1.25, -0.04, 4.35], ["Se", 3.99, -2.01, 1.18], ["Se", 4.02, 1.98, 1.22]], "-1": [["Sb", 0.69, 0.04, -1.99], ["Sb", 0.42, 1.79, 1.05], ["Sb", 0.42, -1.79, 1.05], ["Se", 2.34, -1.99, -1.5], ["Se", 2.31, 2.08, -1.49], ["Se", -1.81, 1.89, 2.56], ["Se", -1.81, -1.89, 2.56], ["Se", 1.37, 0.01, 3.44], ["Se", -0.81, 3.86, -0.32], ["Se", -0.8, -3.89, -0.31], ["Se", -2.73, 0.01, -3.09], ["Sb", -3.5, -2.02, -1.29], ["Sb", -3.51, 2.03, -1.29], ["Sb", -1.02, -0.02, 4.45], ["Se", -4.62, 0.02, 0.68], ["Se", 4.26, -1.96, 1.42]]}}}, "notes": {"on all the methods": ["Charges from +5 to −1 were calculated, in a supercell of 60 atoms whose images lie 11.6 Å apart. There, at one mean-value k-point, away from Γ, VASP relaxed 160 defect structures with PBEsol, and then, with r²SCAN+rVV10, the best at each charge that the defect held. A relaxation stops, often at its first step in the second functional, once it is predicted to gain under 4 meV more in the first or 8 meV in the second (16 after its first step), and that gain is counted. One that runs out of steps may have up to 50 meV left. The size correction (after Kumagai and Oba) uses a static permittivity of 13 to 109 by axis. Of the structures in PBEsol, 64 began from random distortions on the reported site, at charges of +5, +4, +3, +2, +1 and −1, and 55 of these came to no usable end. Where PBEsol left other forms near the best there, the lowest few were relaxed in r²SCAN+rVV10 too. Last, ten in PBEsol began from the best structure of a nearby charge. That stage, with its finds carried to nearby charges, lowered the first supercell's own state by 0.64 eV at +4 and 0.35 eV at +1. Each of three sites of Se had its own search through the charges. The numbers here are for the site Se3, on which the defect costs least in r²SCAN+rVV10, to within 0.05 eV, at a charge of +5.", "The levels on the other sites are only for information, and are from r²SCAN+rVV10's energies in the first supercell, counted from HSE06's valence-band top. On Se2 it costs 0.20 eV less in mid-gap, and has (+1/−1) at 0.12 eV. On Se1 it costs 0.04 eV less in mid-gap, and has (+1/−1) at 0.13 eV.", "Only the nearest neighbours are listed, so longer bonds may be left out.", "An element's sites are numbered in the order in which the structure lists them.", "Every value leaves out spin–orbit coupling, which in r²SCAN+rVV10 narrows the host's gap by 0.09 eV (8%).", "The host was relaxed with its symmetry kept. On a coarser k-mesh that both codes took, VASP's gap with the supercell's PAW files differs from our DFT code's in HSE06 by −0.030 eV (−2.1%), and in DD-RSH-CAM by −0.054 eV (−4.0%). The conduction-band bottom is set by our DFT code's gap, so depths below it from VASP's cells would change by as much against VASP's own.", "DD-RSH-CAM's share of exact exchange comes from the electronic permittivity in r²SCAN, and wasn't made self-consistent. Fitted to the screening in the random-phase approximation on r²SCAN's bands, its inverse range is 1.19 Å⁻¹.", "The search can still miss a lower structure. In 91 settled defects of a random sample, twelve further random starting structures at each charge that they held lowered the least energy at some Fermi level by over 0.1 eV in 11, in r²SCAN's first supercell. The median of those falls was 0.4 eV (17% of the gap), and the largest 1.9 eV. Counting unstable charges too, 27 of 424 states fell by over 0.1 eV. This record's values include no such further random structures.", "At a charge of +1, the stage with random starts replaced the search's earlier state, for a gain of under 0.5 eV. That earlier state didn't go on to any larger supercell or hybrid, where it could be the lower. ", "To scale any error here, 0.1 eV is 7.1% of this crystal's gap in HSE06. The tests and other runs of ours that the methods' notes cite mostly used earlier builds of the programs."], "on r²SCAN+rVV10": ["Aligned by the mean electrostatic potential, HSE06's valence-band top lies 0.21 eV below r²SCAN+rVV10's, and its conduction-band bottom 0.12 eV above r²SCAN+rVV10's, whose gap is 1.09 eV with the supercell's settings. Unless it is said below, a deep level stays put while those edges move, so its depth changes by that edge's shift.", "With r²SCAN+rVV10, VASP also relaxed the states that are stable or nearly so in a larger supercell, of 120 atoms whose images lie 16.7 Å apart, and corrected them likewise. That changed their energies by +0.64 eV at +5, +0.34 eV at +4, −0.07 eV at +3, +0.06 eV at +2, −0.06 eV at +1 and −0.07 eV at −1. In that cell they and the perfect crystal were last relaxed with four k-points in place of one, which by itself changed their energies by up to 0.02 eV, except that a state with a trapped or a widely spread carrier kept one, and takes that change from a state without it. The results include those changes, while the structures are the first cell's. Any other charge takes the change of the nearest one that was repeated. Counting from the valence-band top, the first cell alone gave (+5/+4) at 0.11 eV; (+4/+1) at 0.28 eV; (+1/−1) at 0.33 eV. A still larger cell might move (+4/+1) by up to as much again, either way.", "The level (+4/+1) takes more than one electron at once (negative U), and there the charge +3 lies 0.07 eV higher and +2 lies 0.19 eV higher. The level (+1/−1) takes more than one electron at once (negative U), and there the charge 0 lies 0.32 eV higher by a hydrogen-like estimate.", "At a charge of −1, it has 3 Sb at 2.11 Å, where Se had 3 Sb at 2.68 to 3.23 Å, and lies 0.8 Å off the site, and one Sb atom has moved 0.9 Å towards the defect's site. At a charge of +1, it has 3 Sb at 2.06 to 2.13 Å, where Se had 3 Sb at 2.68 to 3.23 Å, and lies 1.1 Å off the site, and one Sb atom has moved 1.2 Å towards the defect's site, and two Se have formed a bond of 2.39 Å. At a charge of +4, with one unpaired electron and 78% of the atoms' spin on one N and one Se, it has 1 Se at 1.75 Å and 1 Sb at 2.11 Å, where Se had 3 Sb at 2.68 to 3.23 Å (of which 2 Sb are now 4.16 to 4.41 Å away), and lies 1.9 Å off the site.", "At a charge of +3 it or the atoms near it can rearrange, but the best such structure that was found misses being stable by 0.07 eV where it comes nearest: it has 1 Se at 1.85 Å and 2 Sb at 2.13 to 2.19 Å, where Se had 3 Sb at 2.68 to 3.23 Å (of which 1 Sb is now 3.50 Å away), and lies 0.9 Å off the site, and one Se atom has moved 2.1 Å towards the defect's site, and two Se have formed a bond of 2.51 Å.", "At a charge of +5 and +3 at least one starting structure didn't settle, or moved atoms too far out for this cell, and is left out. That near the valence-band top, and at so high a charge, (+4/+1) may not lie in the gap at all, given the error of the correction for the cell's size.", "N₂ is taken as no richer than at 1000 K and 1 bar, and all else is at 0 K.", "At a charge of +5, where it isn't stable, the last carriers may be the band's own, which only so small a cell holds near the defect. The level (+4/+1) lies inside r²SCAN's own valence band, and would leave the gap if it moved with that edge to HSE06's.", "The chemical potentials rest on energies at 0 K in r²SCAN+rVV10, by our DFT code, of the elements, the host and any competing phases, each relaxed within its symmetry and searched for lower magnetic states in small cells. Those phases were picked from lists of known and predicted crystals by earlier calculations and learned potentials' estimates, so one may have been missed. Unmeasured cells that seem to be only the host with a little of the guest weren't counted."], "on HSE06": ["Our DFT code then relaxed the perfect cell and six of the defect's structures in HSE06, on the same lattice but without dispersion forces. The perfect cell's atoms moved by up to 0.04 Å, which gained 0.14 eV, and the defect's structures were given the same moves beforehand. The valence-band top and the gap of 1.44 eV are HSE06's by our DFT code for the crystal's own cell, whose atoms were relaxed likewise, but on a k-mesh and with its symmetry kept. That widened the gap by 0.03 eV.", "At each structure's end our DFT code searched for a lower electronic state, with the net spin free. The atoms were held in that search, so it can miss a state that is lower only once they have moved. For the states that count it found none more than 0.03 eV lower.", "With r²SCAN+rVV10, VASP also relaxed the states that are stable or nearly so in a larger supercell, of 120 atoms whose images lie 16.7 Å apart, and corrected them likewise. That changed their energies by +0.64 eV at +5, +0.34 eV at +4, −0.07 eV at +3, +0.06 eV at +2, −0.06 eV at +1 and −0.07 eV at −1. In that cell they and the perfect crystal were last relaxed with four k-points in place of one, which by itself changed their energies by up to 0.02 eV, except that a state with a trapped or a widely spread carrier kept one, and takes that change from a state without it. HSE06 wasn't run in that cell, and its energies at those charges are given the same changes. A still larger cell might move a level by up to as much again, either way. Any other charge takes the change of the nearest one that was repeated.", "As the Fermi level rises through the gap, the defect's charge goes from +4 to +2, then +1, then −1. (+4/+2) lies 0.16 eV above the valence-band top and 1.28 eV below the conduction-band bottom. It takes more than one electron at once, but there the charge +3 lies 0.00 eV higher, so near that a negative U isn't shown. (+2/+1) lies 0.17 eV above the valence-band top and 1.27 eV below the conduction-band bottom. (+1/−1) lies 0.40 eV above the valence-band top and 1.04 eV below the conduction-band bottom. It takes more than one electron at once (negative U), and there the charge 0 lies 0.40 eV higher by a hydrogen-like estimate.", "Counting from the valence-band top, the study from r²SCAN+rVV10's energies, in HSE06's gap of 1.41 eV on r²SCAN's structure, has (+4/+1) at 0.15 eV; (+1/−1) at 0.33 eV.", "At a charge of −1, it has 3 Sb at 2.10 Å, where Se had 2 Sb at 2.66 Å, and lies 0.8 Å off the site, and one Sb atom has moved 1.0 Å towards the defect's site. At a charge of +1, it has 3 Sb at 2.05 to 2.12 Å, where Se had 2 Sb at 2.66 Å, and lies 1.0 Å off the site, and one Sb atom has moved 1.2 Å towards the defect's site, and two Se have formed a bond of 2.36 Å. At a charge of +2, with one unpaired electron and 58% of the atoms' spin on two Se and one N, it has 1 Se at 1.82 Å and 2 Sb at 2.15 Å, where Se had 2 Sb at 2.66 Å, and lies 0.5 Å off the site, and one Se atom has moved 2.3 Å towards the defect's site. At a charge of +4, with one unpaired electron and 78% of the atoms' spin on one N and one Se, it has 1 Se at 1.72 Å and 1 Sb at 2.09 Å, where Se had 2 Sb at 2.66 Å (of which 2 Sb are now 4.21 to 4.42 Å away), and lies 1.9 Å off the site.", "At a charge of +3 it can rearrange, but the best such structure that was found misses being stable by 0.00 eV where it comes nearest: it has 1 Se at 1.85 Å and 2 Sb at 2.11 to 2.18 Å, where Se had 2 Sb at 2.66 Å, and lies 0.9 Å off the site, and one Se atom has moved 2.2 Å towards the defect's site, and two Se have formed a bond of 2.40 Å.", "The defect's own relaxation in HSE06 gained 0.12 eV at +5, 0.08 eV at +4, 0.10 eV at +3, 0.06 eV at +2, 0.06 eV at +1 and 0.03 eV at −1.", "At a charge of +5 and +3 at least one starting structure didn't settle, or moved atoms too far out for this cell, and is left out. That near the valence-band top, and at so high a charge, (+4/+2) and (+2/+1) may not lie in the gap at all, given the error of the correction for the cell's size.", "The search can miss holes that are trapped on separate anions, and the hybrid was given a further start for them only where its notes say so, on one choice of atoms. So a state with several holes may lie lower than any here, by some tenths of an eV or more, which would move or add levels on the valence band's side."], "on DD-RSH-CAM": ["Our DFT code then relaxed the perfect cell and six of the defect's structures in DD-RSH-CAM, on the same lattice but without dispersion forces. The perfect cell's atoms moved by up to 0.03 Å, which gained 0.07 eV, and the defect's structures were given the same moves beforehand. The valence-band top and the gap of 1.37 eV are DD-RSH-CAM's by our DFT code for the crystal's own cell, whose atoms were relaxed likewise, but on a k-mesh and with its symmetry kept. That widened the gap by 0.02 eV. DD-RSH-CAM's share of exact exchange falls from 100% at short range to 7% at long range, which is the inverse of the crystal's electronic permittivity, and is half way between at 0.4 Å.", "At each structure's end our DFT code searched for a lower electronic state, with the net spin free. The atoms were held in that search, so it can miss a state that is lower only once they have moved. For the states that count it found none more than 0.03 eV lower.", "With r²SCAN+rVV10, VASP also relaxed the states that are stable or nearly so in a larger supercell, of 120 atoms whose images lie 16.7 Å apart, and corrected them likewise. That changed their energies by +0.64 eV at +5, +0.34 eV at +4, −0.07 eV at +3, +0.06 eV at +2, −0.06 eV at +1 and −0.07 eV at −1. In that cell they and the perfect crystal were last relaxed with four k-points in place of one, which by itself changed their energies by up to 0.02 eV, except that a state with a trapped or a widely spread carrier kept one, and takes that change from a state without it. DD-RSH-CAM wasn't run in that cell, and its energies at those charges are given the same changes. A still larger cell might move a level by up to as much again, either way. Any other charge takes the change of the nearest one that was repeated.", "As the Fermi level rises through the gap, the defect's charge goes from +4 to +2, then +1, then −1. (+4/+2) lies 0.14 eV above the valence-band top and 1.23 eV below the conduction-band bottom. It takes more than one electron at once, but there the charge +3 lies 0.00 eV higher, so near that a negative U isn't shown. (+2/+1) lies 0.19 eV above the valence-band top and 1.18 eV below the conduction-band bottom. (+1/−1) lies 0.37 eV above the valence-band top and 1.00 eV below the conduction-band bottom. It takes more than one electron at once (negative U), and there the charge 0 lies 0.36 eV higher by a hydrogen-like estimate.", "Counting from the valence-band top, the study from r²SCAN+rVV10's energies, in HSE06's gap of 1.4 eV, has (+4/+1) at 0.15 eV; (+1/−1) at 0.33 eV. That puts (+4/+1) 1.26 eV and (+1/−1) 1.09 eV below HSE06's conduction-band bottom.", "At a charge of −1, it has 3 Sb at 2.10 Å, where Se had 2 Sb at 2.67 Å, and lies 0.8 Å off the site, and one Sb atom has moved 1.0 Å towards the defect's site. At a charge of +1, it has 3 Sb at 2.04 to 2.11 Å, where Se had 2 Sb at 2.67 Å, and lies 1.0 Å off the site, and one Sb atom has moved 1.2 Å towards the defect's site, and two Se have formed a bond of 2.36 Å. At a charge of +2, with one unpaired electron and 58% of the atoms' spin on two Se and one N, it has 1 Se at 1.82 Å and 2 Sb at 2.15 Å, where Se had 2 Sb at 2.67 Å, and lies 0.5 Å off the site, and one Se atom has moved 2.3 Å towards the defect's site. At a charge of +4, with one unpaired electron and 78% of the atoms' spin on one N and one Se, it has 1 Se at 1.73 Å and 1 Sb at 2.11 Å, where Se had 2 Sb at 2.67 Å (of which 2 Sb are now 4.20 to 4.42 Å away), and lies 1.9 Å off the site.", "At a charge of +3 it can rearrange, but the best such structure that was found misses being stable by 0.00 eV where it comes nearest: it has 1 Se at 1.84 Å and 2 Sb at 2.11 to 2.17 Å, where Se had 2 Sb at 2.67 Å, and lies 0.9 Å off the site, and one Se atom has moved 2.1 Å towards the defect's site, and two Se have formed a bond of 2.44 Å.", "The defect's own relaxation in DD-RSH-CAM gained 0.09 eV at +5, 0.05 eV at +4, 0.06 eV at +3, 0.05 eV at +2, 0.05 eV at +1 and 0.03 eV at −1.", "At a charge of +5 and +3 at least one starting structure didn't settle, or moved atoms too far out for this cell, and is left out. That near the valence-band top, and at so high a charge, (+4/+2) and (+2/+1) may not lie in the gap at all, given the error of the correction for the cell's size.", "The search can miss holes that are trapped on separate anions, and the hybrid was given a further start for them only where its notes say so, on one choice of atoms. So a state with several holes may lie lower than any here, by some tenths of an eV or more, which would move or add levels on the valence band's side."]}, "run_times": ["HSE06 single point, with a search for lower states, in our DFT code (60 atoms): 922 s on 8 vCPUs (Intel Xeon).", "HSE06 relaxation, with a search for lower states, in our DFT code, 7 runs (60 atoms): 740 to 3,808 s each on 8 vCPUs (AMD EPYC, Intel Xeon).", "HSE06 band edges of the host in our DFT code, 2 runs (20 atoms): 64 to 227 s each on 16 vCPUs (Intel Xeon).", "HSE06 relaxation of the host's own cell in our DFT code (20 atoms): 90 s on 8 vCPUs (AMD EPYC).", "DD-RSH-CAM single point, with a search for lower states, in our DFT code (60 atoms): 1,069 s on 8 vCPUs (Intel Xeon).", "DD-RSH-CAM relaxation, with a search for lower states, in our DFT code, 7 runs (60 atoms): 754 to 5,060 s each on 8 vCPUs (AMD EPYC, Intel Xeon).", "DD-RSH-CAM band edges of the host in our DFT code, 2 runs (20 atoms): 96 to 157 s each on 16 vCPUs (Intel Xeon).", "DD-RSH-CAM relaxation of the host's own cell in our DFT code (20 atoms): 147 s on 8 vCPUs (AMD EPYC).", "HSE06 single point of a reference in our DFT code, 2 runs (2 to 3 atoms): 8 to 26 s each on 8 vCPUs (AMD EPYC).", "r²SCAN+rVV10 single point, with a search for lower states, in our DFT code, 4 runs (60 atoms): 97 to 237 s each on 8 vCPUs (Intel Xeon).", "r²SCAN+rVV10 single point of a reference in our DFT code, 2 runs (2 to 3 atoms): 3 to 6 s each on 8 vCPUs (AMD EPYC, Intel Xeon)."]}